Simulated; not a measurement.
{"formula": "K3Tb2ErO6", "space_group": "C2/m", "property": "relaxed structure and formation energy", "method": {"name": "r²SCAN", "program": "our DFT code", "known_error": "On compounds of trivalent lanthanides with 4f in the core in our tests, it missed measured volumes by 1.5% and five formation enthalpies by 0.1 eV per atom on average. Its competing phases and elements may have used any of our builds. Put on one zero, their energies agreed within 0.13 meV per atom in nine of ten, but about one magnetic run in fifty ended in another state."}, "notes": ["A learned potential took the relaxation's first steps, and DFT finished it. No distortion of lower symmetry was looked for, except any that an order of spins or orbitals brings, so the crystal may be unstable against one.", "The hull is built from a list of measured and predicted phases of these elements, in the same method. Most of those were relaxed by a learned potential and then loosely by DFT, which in a few left the potential's cell as it was.", "A label such as K1 counts that element's sites, in the structure's order.", "The formation energy is relative to bcc K, hcp Tb (taken without spin, though weak 5d moments would lower that metal by about 20 meV per atom in r²SCAN with 4f frozen), hcp Er (taken without spin, though weak 5d moments would lower that metal by about 20 meV per atom in r²SCAN with 4f frozen) and O₂ molecules.", "Our list of phases has no other structure of this formula, so none was compared.", "Tb and Er are calculated as trivalent, with their 4f electrons held in the core, so those moments and levels are left out. Their PAW files are pslibrary's, regenerated with an added f projector that was set by agreement with VASP.", "Holding 4f in the core leaves false steps in formation energy from one lanthanide to the next. In our tests against measurement, and relative to La₂O₃, the sesquioxides in plain r²SCAN are bound too weakly by 0.4 eV for each Pr, 0.25 for Nd and 0.1 for Sm, and too strongly by up to 0.1 for Tb to Er and 0.2 for Tm. Gd's and Lu's, with 4f in the valence, are 0.15 and 0.2 too weak on that scale. The steps are smaller in alloys. The energy above the hull mostly cancels these steps. A frozen 4f shell overstates the lanthanides' contraction. In our r²SCAN tests against measured cells, insulators' volumes were typically 2% too large with Pr or Nd and 1 to 2% too small with Dy to Tm, against 0.5% too large with Y, La or Lu. Tb's filled 4f level can really lie above the anions' bands, and narrow the gap greatly. Tb₂O₃'s measured optical gap is 3.8 eV (quoted by Gillen et al., arXiv:1208.0503), while in our test HSE06 gave 5.1 with Tb's 4f shell frozen.", "The gap in r²SCAN is usually too narrow, unless a real 4f level lies inside it."], "structure": {"cell": {"a": 5.984, "b": 10.364, "c": 6.508, "beta": 107.84}, "sites": [["K", "2a", 0, 0, 0], ["K", "4g", 0, 0.3339, 0], ["Tb", "4h", 0, 0.1667, 0.5], ["Er", "2d", 0, 0.5, 0.5], ["O", "4i", 0.2332, 0, 0.6862], ["O", "8j", 0.2265, 0.3356, 0.6864]], "relaxed_in": "r²SCAN", "before_relaxation": {"source": "a calculated one from the Alexandria database", "space_group": "C2/m", "cell": {"a": 6.038, "b": 10.458, "c": 6.578, "beta": 107.83}, "sites": [["K", "2a", 0, 0, 0], ["K", "4g", 0, 0.3338, 0], ["Tb", "4h", 0, 0.1667, 0.5], ["Er", "2d", 0, 0.5, 0.5], ["O", "4i", 0.2324, 0, 0.6853], ["O", "8j", 0.2265, 0.3353, 0.6854]]}}, "values": {"formation_energy_eV_per_atom": -3.031, "energy_above_hull_meV_per_atom": 1, "band_gap_eV": 4.47, "gap_is_direct": false, "least_direct_gap_eV": 4.59, "density_g_per_cm3": 6.04, "volume_Å3_per_atom": 16.01, "magnetic_order_without_4f_moments": "none", "dimensions_of_bonding": 3, "is_polar": false, "nearest_neighbours_Å": {"Er–O": 2.28, "Tb–O": 2.32, "K–O": 2.77}, "neighbours": {"K1": "6 O (4 at 2.78 and 2 at 2.80 Å) [KO₆ octahedron, angles 76 to 104°]", "K2": "6 O (4 at 2.77 and 2 at 2.81 Å) [KO₆ octahedron, angles 76 to 104°]", "Tb": "6 O at 2.32 Å [TbO₆ octahedron, angles 82 to 97°]", "Er": "6 O at 2.28 Å [ErO₆ octahedron, angles 83 to 97°]", "O1": "1 Er at 2.28 Å, 2 Tb at 2.32 Å and 3 K (2 at 2.77 and 1 at 2.80 Å)", "O2": "1 Er at 2.28 Å, 2 Tb at 2.32 Å and 3 K (1 at 2.77, 1 at 2.78 and 1 at 2.81 Å)"}, "shortest_distances_of_other_pairs_Å": {"K–K": 3.44, "Tb–Tb": 3.45, "Tb–Er": 3.45, "K–Er": 3.68, "K–Tb": 3.68}, "lowest_mixture_of_other_formulas": [{"formula": "KTbO2", "space_group": "R-3m", "share_of_atoms": 0.667, "formation_energy_eV_per_atom": -3.01, "structure_is_by_analogy": true}, {"formula": "KErO2", "space_group": "R-3m", "share_of_atoms": 0.333, "formation_energy_eV_per_atom": -3.078, "structure_is_from": "the Materials Project"}], "energy_above_that_mixture_meV_per_atom": 1}, "notes_on_the_results": {"notes": ["Through its 6 O, Tb shares edges with 3 Tb and 3 Er. Through its 6 O, Er shares edges with 6 Tb. That count leaves out K.", "No moments survive from a start with parallel spins.", "The band gap is indirect, from Γ to the zone-boundary point k = (0, 1, 0). The least direct gap lies at the zone-boundary point k = (0.5, 0.5, −0.5). Here k is in the reciprocal axes of the conventional cell."]}, "run_times": {"relaxation_and_ground_state": ["The learned potential PET-OMat, first guess at the structure, which DFT may not use (12 atoms): 9 s on 4 vCPUs (AMD EPYC).", "Our DFT code, r²SCAN single point, 2 runs (12 atoms): 15 s (48 k-points, spin-polarised) and 21 s (200 k-points) on 4 vCPUs (Intel Xeon).", "Our DFT code, r²SCAN relaxation (12 atoms, 48 k-points, 5 steps): 26 s on 4 vCPUs (Intel Xeon).", "Our DFT code, r²SCAN single point with band energies (12 atoms, 48 k-points, bands at 118 k-points): 10 s on 16 vCPUs (Intel Xeon).", "Our DFT code, r²SCAN single point with band energies, 2 runs (12 atoms, 48 k-points): 12 s (bands at 34 k-points) and 22 s (bands at 63 k-points) on 4 vCPUs (Intel Xeon).", "Together these used 9.7 vCPU-minutes."]}}